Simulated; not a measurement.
{"formula": "Sc5WRu6", "space_group": "Cmmm", "property": "orbital make-up of the electronic states", "method": {"name": "r²SCAN, with Löwdin's projections of the states", "program": "our DFT code", "known_error": "In our tests on 61 crystals, our DFT code and VASP agreed within 0.05 eV on a centre and 1 point on a share nine times in ten, but another choice of orbitals often changes a share by 10 to 60% of itself, and typically moves a centre by 0.1 eV, or by 0.3 for an early metal's d and 0.7 for a metal's p."}, "notes": ["Our DFT code projects the states on free atoms' orbitals, made orthogonal by Löwdin's method, and our own script averages over energy, so counts and shares are approximate.", "A shell's centre is the mean energy of the middle 80% of its filled states, over all its element's atoms, and its marks are the means around their 10% and 90% points. Its count includes its share of the bonds, so a formally empty shell has one too.", "Energies are from the Fermi level, and states are counted down to −12 eV, or −17 for Sc 3d and W 5d. A shell may have gaps between its marks, so its centre is a mean and needn't be a level. Weight in a distant band can pull a mark far out, and the centre too.", "Densities of states are of both spins, and are converged to about 5%, except beside narrow peaks and in dips. Those at the Fermi level are averaged over about 0.1 eV, so beside a steep edge they take in its tail.", "The rest of the states lies in shells that aren't named, such as most elements' outer s, or in no orbital, as between the atoms. Most metals' empty p shells aren't projected on, so their neighbours' counts and shares take in part of that weight.", "The d shell of Sc is wide enough to take in part of the neighbours' states, so its weight in the filled states and at the Fermi level can be too high.", "These states are calculated without spin–orbit coupling, which would split W 5d."], "structure": {"cell": {"a": 4.487, "b": 13.442, "c": 6.359}, "sites": [["Sc", "2a", 0, 0, 0], ["Sc", "4i", 0, 0.3333, 0], ["Sc", "4j", 0, 0.332, 0.5], ["W", "2d", 0, 0, 0.5], ["Ru", "4l", 0, 0.5, 0.2645], ["Ru", "8n", 0, 0.1601, 0.2567]], "relaxed_in": "r²SCAN", "starting_structure": "a calculated one from the Alexandria database"}, "values": {"filled_shells": {"Sc 3d": {"electrons_per_atom": 1.8, "centre_eV": -1.92, "lower_mark_eV": -3.7, "upper_mark_eV": -0.4}, "W 5d": {"electrons_per_atom": 4.7, "centre_eV": -3.11, "lower_mark_eV": -4.1, "upper_mark_eV": -0.8}, "Ru 4d": {"electrons_per_atom": 7.5, "centre_eV": -2.01, "lower_mark_eV": -3.6, "upper_mark_eV": -0.7}}, "states_at_the_fermi_level_per_eV_per_atom": 0.42, "mean_states_per_eV_per_atom_in_ranges_from_the_fermi_level": {"−1.5 to 0 eV": 1.27, "−0.3 to 0 eV": 0.64, "0 to 0.3 eV": 0.34, "0 to 1.5 eV": 0.33}, "shares_at_the_fermi_level_percent": {"Ru 4d": 37, "Sc 3d": 27, "W 5d": 9, "the rest": 28}, "states_at_the_fermi_level_per_eV_per_atom_of_its_element": {"Sc 3d": 0.27, "W 5d": 0.45, "Ru 4d": 0.31}}, "ground_state": {"method": "r²SCAN", "program": "our DFT code", "energy_above_hull_meV_per_atom": 0, "magnetic_order": "none"}, "notes_on_the_results": {"notes": ["Within 1.5 eV of the Fermi level the density of states, per eV and atom and averaged over about 0.1 eV, is highest (1.84) at −1.10 eV. Within 1.5 eV of the Fermi level it is lowest (0.17) at +1.00 eV."]}, "run_times": {"this_property": ["Our DFT code, r²SCAN single point with density of states (12 atoms, 384 k-points, 2,816-point k-mesh for the density of states): 64 s on 16 vCPUs (AMD EPYC)."]}}